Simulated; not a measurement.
{"formula": "Rh2MnSb", "space_group": "Fm-3m", "property": "orbital make-up of the electronic states", "method": {"name": "r²SCAN, with Löwdin's projections of the states", "program": "our DFT code", "known_error": "In our tests on 61 crystals, our DFT code and VASP agreed within 0.05 eV on a centre and 1 point on a share nine times in ten, but another choice of orbitals often changes a share by 10 to 60% of itself, and typically moves a centre by 0.1 eV, or by 0.3 for an early metal's d and 0.7 for a metal's p."}, "notes": ["Our DFT code projects the states on free atoms' orbitals, made orthogonal by Löwdin's method, and our own script averages over energy, so counts and shares are approximate.", "A shell's centre is the mean energy of the middle 80% of its filled states, over all its element's atoms, and its marks are the means around their 10% and 90% points. Its count includes its share of the bonds, so a formally empty shell has one too.", "Energies are from the Fermi level, and states are counted down to −12 eV, or −17 for Sb 5s and Sb 5p. A shell may have gaps between its marks, so its centre is a mean and needn't be a level. Weight in a distant band can pull a mark far out, and the centre too.", "Densities of states are of both spins, and are converged to about 5%, except beside narrow peaks and in dips. Those at the Fermi level are averaged over about 0.1 eV, so beside a steep edge they take in its tail.", "The rest of the states lies in shells that aren't named, such as most elements' outer s, or in no orbital, as between the atoms. Most metals' empty p shells aren't projected on, so their neighbours' counts and shares take in part of that weight.", "These states are calculated without spin–orbit coupling, which would split Sb 5p.", "The remaining notes are on the crystal's structure and ground state.", "r²SCAN can give a metal moments that are too large, or that the real one lacks, and can choose the wrong order."], "caution": "The crystal's structure or ground state is in some doubt; see the notes after the results.", "values": {"filled_shells": {"Rh 4d": {"electrons_per_atom": 8.5, "centre_eV": -3.28, "lower_mark_eV": -5.6, "upper_mark_eV": -1.6}, "Mn 3d": {"electrons_per_atom": 5.5, "centre_eV": -3.47, "lower_mark_eV": -5.3, "upper_mark_eV": -1.8}, "Sb 5s": {"electrons_per_atom": 1.5, "centre_eV": -11.4, "lower_mark_eV": -12.2, "upper_mark_eV": -6.4}, "Sb 5p": {"electrons_per_atom": 3.4, "centre_eV": -5.39, "lower_mark_eV": -7.2, "upper_mark_eV": -1.7}}, "states_at_the_fermi_level_per_eV_per_atom": 0.61, "mean_states_per_eV_per_atom_in_ranges_from_the_fermi_level": {"−1.5 to 0 eV": 0.33, "−0.3 to 0 eV": 0.41, "0 to 0.3 eV": 1.02, "0 to 1.5 eV": 0.59}, "shares_at_the_fermi_level_percent": {"Rh 4d": 66, "Sb 5p": 15, "Mn 3d": 7, "Sb 5s": 3, "the rest": 9}, "states_at_the_fermi_level_per_eV_per_atom_of_its_element": {"Rh 4d": 0.8, "Mn 3d": 0.17, "Sb 5s": 0.083, "Sb 5p": 0.37}}, "structure": {"cell": {"a": 6.281}, "sites": [["Rh", "8c", 0.25, 0.25, 0.25], ["Mn", "4a", 0, 0, 0], ["Sb", "4b", 0.5, 0.5, 0.5]], "relaxed_in": "r²SCAN", "starting_structure": "a calculated one from the Alexandria database"}, "ground_state": {"method": "r²SCAN", "program": "our DFT code", "energy_above_hull_meV_per_atom": 61, "magnetic_order": "ferromagnetic"}, "notes_on_the_results": {"notes": ["Within 1.5 eV of the Fermi level the density of states, per eV and atom and averaged over about 0.1 eV, is highest (1.18) at +0.15 eV. It stays above half of that from −0.03 to +0.38 eV. Within 1.5 eV of the Fermi level it is lowest (0.21) at −1.15 eV.", "The remaining notes are on the crystal's structure and ground state.", "Another structure of this formula, one from Alexandria in space group I4/mmm, lies 32 meV per atom below the crystal."]}, "run_times": {"this_property": ["Our DFT code, r²SCAN single point with density of states (4 atoms, 10×10×10 k-mesh, 18×18×18 k-mesh for the density of states, spin-polarised): 39 s on 4 vCPUs (Intel Xeon)."]}}